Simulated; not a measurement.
{"formula": "HgCo(SeCN)4", "space_group": "I-4", "property": "Bader charges", "method": {"name": "r²SCAN, with Bader's analysis of the density", "program": "our DFT code", "known_error": "In our tests on over 100 crystals, our DFT code's and VASP's mean charges of an element differed by 0.01 e in the median, and by about 0.3 e at most, in perchlorates, where our DFT code's match a calculation with all the electrons."}, "notes": ["A Bader charge is not an oxidation state: in a salt it's usually smaller, and in an alloy it also counts how the atoms share the space.", "Our own script averages the atoms' charges, and gives any maximum of the density on a bond between two like atoms of a non-metal or metalloid to those atoms.", "The values leave out spin–orbit coupling.", "The remaining notes are on the crystal's structure and ground state.", "r²SCAN can choose the wrong magnetic order, or give one to a crystal that really has none."], "caution": "The crystal's structure or ground state is in some doubt; see the notes after the results.", "structure": {"cell": {"a": 11.268, "c": 4.876}, "sites": [["Hg", "2a", 0, 0, 0], ["Co", "2c", 0, 0.5, 0.25], ["C", "8g", 0.0693, 0.2851, 0.8924], ["N", "8g", 0.0419, 0.3668, 0.0243], ["Se", "8g", 0.1147, 0.1614, 0.6863]], "relaxed_in": "r²SCAN", "starting_structure": "a calculated one from the Materials Project"}, "values": {"mean_charges_e": {"Hg": 0.46, "Co": 1.43, "C": 0.78, "N": -1.42, "Se": 0.16}, "mean_basin_volumes_Å3": {"Hg": 25.8, "Co": 11.7, "C": 12.0, "N": 20.7, "Se": 34.7}}, "ground_state": {"method": "r²SCAN", "program": "our DFT code", "energy_above_hull_meV_per_atom": 357, "magnetic_order": "ferromagnetic", "kind_of_order_is_decided_in_this_method": false}, "notes_on_the_results": {"notes": ["The remaining notes are on the crystal's structure and ground state.", "The magnetic order is undecided, since the lowest states are too close to rank with confidence.", "The gap depends on the order: in r²SCAN and on the same k-points, another state, with opposed spins and no net moment, has a gap that is 0.08 eV wider.", "Without a U, the gap in r²SCAN of a compound with moments on an open d shell can be several times too narrow."]}, "run_times": {"this_property": ["Our DFT code, r²SCAN single point with Bader charges (14 atoms, 160 k-points, spin-polarised): 37 s on 16 vCPUs (AMD EPYC)."]}}